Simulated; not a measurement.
{"formula": "Na2(OH)F", "space_group": "P2_1/m", "property": "band gap", "method": {"name": "HSE06, without phonons or spin–orbit coupling, but for the values that name the coupling", "program": "dft", "known_error": "In our tests on crystals other than halides to which it gave 4 to 6 eV, HSE06 missed 14 measured band gaps by 0.4 eV on average, nearly always too narrow, and 28 edges of absorption by as much, either way."}, "values": {"band_gap_eV": 5.63, "gap_type": "direct", "valence_top_at": "Γ", "conduction_bottom_at": "Γ", "least_direct_gap_eV": 5.63, "band_gap_with_spin_orbit_eV": 5.63}, "structure": {"cell": {"a": 5.568, "b": 3.328, "c": 6.553, "beta": 116.85}, "sites": [["Na", "2e", 0.1997, 0.25, 0.4544], ["Na", "2e", 0.2287, 0.25, 0.9601], ["O", "2e", 0.7417, 0.25, 0.2708], ["H", "2e", 0.5783, 0.25, 0.2862], ["F", "2e", 0.7611, 0.25, 0.7709]], "relaxed_in": "r²SCAN+rVV10", "starting_structure": "a calculated one from the Alexandria database"}, "ground_state": {"method": "r²SCAN+rVV10", "program": "dft", "energy_above_hull_meV_per_atom": 50, "band_gap_eV": 4.39, "magnetic_order": "none"}, "notes_on_the_results": {"notes": ["Spin–orbit coupling doesn't change the gap in r²SCAN on this structure, and so is taken not to change HSE06's."]}, "run_times": {"this_property": ["HSE06 single point with band energies (10 atoms, 48 k-points, bands at 3 k-points): 11 s on 16 vCPUs (Intel Xeon).", "r²SCAN single point, 2 runs (10 atoms): 6 s (96 k-points) and 18 s (360 k-points) on 4 vCPUs (Intel Xeon).", "r²SCAN single point with band energies, 2 runs (10 atoms, 96 k-points): 6 s (bands at 12 k-points) and 13 s (bands at 174 k-points) on 4 vCPUs (Intel Xeon).", "r²SCAN+SOC single point with band energies (10 atoms, 96 k-points, with a search for the band edges over many further k-points): 8 s on 16 vCPUs (Intel Xeon).", "Together these used 7.9 vCPU-minutes.", "Of these, the runs added for a study of the band edges with spin–orbit coupling (methods run: r²SCAN, r²SCAN+SOC) used 5.0 vCPU-minutes.", "A calculation may also rest on runs that weren't added for it."]}}